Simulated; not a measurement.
{"series": "Ions by the loss of NEt2 from SiFₙ(NEt2), in the gas", "what_changes": "the number of F ligands, n", "about": "These values are gathered from the members' own records, and the series may have further members that aren't given here. A pair of members is compared in the methods that have both. The methods disagree on it if two put it in opposite orders, each by more than any stated margin, and it's otherwise too close to tell if one is within that margin. Signs are counted likewise. A percentage is null where the mean size is within the margin. Agreement between methods doesn't show that they're right.", "quantities": [{"quantity": "the threshold at 0 K of dissociative attachment, with the electron on what is lost, in eV", "methods_and_checks": ["A threshold is the least energy that an electron has to bring for the parts at rest, with no barrier or resonance calculated, and a negative one means that the step gives out energy. Single points in PySCF, in a triple-zeta basis with diffuse functions (quadruple zeta for CCSD(T)), on ωB97X-D3(BJ) structures, with a shared spin–orbit shift and, unless the value is vertical, zero-point energy. A member may never have been made. Each ion has the lowest form that any start reached. Other isomers weren't searched for, and may lie lower. Thresholds of attachment aren't checked against measurements."], "members": [{"member": "e⁻ + Si(NEt2) → Si + NEt2⁻", "ωB97M-V": 3.22, "PBE0-D3(BJ)": 3.23, "r²SCAN-D4": 3.14, "B2GP-PLYP-D3(BJ)": 3.22, "CCSD(T)": 3.17}, {"member": "e⁻ + SiF2(NEt2) → SiF2 + NEt2⁻", "ωB97M-V": 1.16, "PBE0-D3(BJ)": 1.5, "r²SCAN-D4": 1.52, "B2GP-PLYP-D3(BJ)": 1.41, "CCSD(T)": 1.29}, {"member": "e⁻ + SiF3(NEt2) → SiF3 + NEt2⁻", "ωB97M-V": 3.9, "PBE0-D3(BJ)": 3.71, "r²SCAN-D4": 3.55, "B2GP-PLYP-D3(BJ)": 3.83, "CCSD(T)": 3.85}], "agreement": {"margin": 0.05, "all methods": {"on_each_member's_sign": {"agree": 3, "disagree": 0}, "on_each_pair's_order": {"agree": 3, "disagree": 0}}, "PBE0-D3(BJ) against ωB97M-V": {"on_each_member's_sign": {"agree": 3, "disagree": 0}, "on_each_pair's_order": {"agree": 3, "disagree": 0}, "mean_difference": 0.0533, "mean_absolute_difference_as_percent_of_the_mean_size": 6.5, "mean_absolute_difference_in_changes_between_members_as_percent_of_their_mean_size": 19.3}, "r²SCAN-D4 against ωB97M-V": {"on_each_member's_sign": {"agree": 3, "disagree": 0}, "on_each_pair's_order": {"agree": 3, "disagree": 0}, "mean_difference": -0.0233, "mean_absolute_difference_as_percent_of_the_mean_size": 9.5, "mean_absolute_difference_in_changes_between_members_as_percent_of_their_mean_size": 25.9}, "B2GP-PLYP-D3(BJ) against ωB97M-V": {"on_each_member's_sign": {"agree": 3, "disagree": 0}, "on_each_pair's_order": {"agree": 3, "disagree": 0}, "mean_difference": 0.06, "mean_absolute_difference_as_percent_of_the_mean_size": 3.9, "mean_absolute_difference_in_changes_between_members_as_percent_of_their_mean_size": 11.7}, "CCSD(T) against ωB97M-V": {"on_each_member's_sign": {"agree": 3, "disagree": 0}, "on_each_pair's_order": {"agree": 3, "disagree": 0}, "mean_difference": 0.01, "mean_absolute_difference_as_percent_of_the_mean_size": 2.8, "mean_absolute_difference_in_changes_between_members_as_percent_of_their_mean_size": 6.6}}}, {"quantity": "the threshold at 0 K of dissociative ionisation, in eV", "methods_and_checks": ["A threshold is the least energy that an electron has to bring for the parts at rest, with no barrier or resonance calculated, and a negative one means that the step gives out energy. Single points in PySCF, in a triple-zeta basis with diffuse functions (quadruple zeta for CCSD(T)), on ωB97X-D3(BJ) structures, with a shared spin–orbit shift and, unless the value is vertical, zero-point energy. A member may never have been made. Each ion has the lowest form that any start reached. Other isomers weren't searched for, and may lie lower. The check that follows covers only the members that are marked as within it. On 16 measured thresholds of dissociative ionisation (of halomethanes, three hydrides and three carbonyls), ωB97M-V is off by a mean of 0.25 eV (2.1%), which passes the limit of 3% that was set beforehand, as do its trends."], "members": [{"member": "e⁻ + Si(NEt2) → Si⁺ + NEt2 + 2 e⁻", "ωB97M-V": 11.77, "PBE0-D3(BJ)": 12.0, "r²SCAN-D4": 12.03, "B2GP-PLYP-D3(BJ)": 11.89, "CCSD(T)": 12.02}, {"member": "e⁻ + SiF2(NEt2) → SiF2⁺ + NEt2 + 2 e⁻", "ωB97M-V": 12.61, "PBE0-D3(BJ)": 12.69, "r²SCAN-D4": 12.57, "B2GP-PLYP-D3(BJ)": 12.72, "CCSD(T)": 12.79}, {"member": "e⁻ + SiF3(NEt2) → SiF3⁺ + NEt2 + 2 e⁻", "ωB97M-V": 13.57, "PBE0-D3(BJ)": 13.53, "r²SCAN-D4": 13.39, "B2GP-PLYP-D3(BJ)": 13.6, "CCSD(T)": 13.66}], "agreement": {"margin": 0.05, "all methods": {"on_each_member's_sign": {"agree": 3, "disagree": 0}, "on_each_pair's_order": {"agree": 3, "disagree": 0}}, "PBE0-D3(BJ) against ωB97M-V": {"on_each_member's_sign": {"agree": 3, "disagree": 0}, "on_each_pair's_order": {"agree": 3, "disagree": 0}, "mean_difference": 0.09, "mean_absolute_difference_as_percent_of_the_mean_size": 0.9, "mean_absolute_difference_in_changes_between_members_as_percent_of_their_mean_size": 15.0}, "r²SCAN-D4 against ωB97M-V": {"on_each_member's_sign": {"agree": 3, "disagree": 0}, "on_each_pair's_order": {"agree": 3, "disagree": 0}, "mean_difference": 0.0133, "mean_absolute_difference_as_percent_of_the_mean_size": 1.3, "mean_absolute_difference_in_changes_between_members_as_percent_of_their_mean_size": 24.4}, "B2GP-PLYP-D3(BJ) against ωB97M-V": {"on_each_member's_sign": {"agree": 3, "disagree": 0}, "on_each_pair's_order": {"agree": 3, "disagree": 0}, "mean_difference": 0.0867, "mean_absolute_difference_as_percent_of_the_mean_size": 0.7, "mean_absolute_difference_in_changes_between_members_as_percent_of_their_mean_size": 5.0}, "CCSD(T) against ωB97M-V": {"on_each_member's_sign": {"agree": 3, "disagree": 0}, "on_each_pair's_order": {"agree": 3, "disagree": 0}, "mean_difference": 0.173, "mean_absolute_difference_as_percent_of_the_mean_size": 1.4, "mean_absolute_difference_in_changes_between_members_as_percent_of_their_mean_size": 8.9}}}, {"quantity": "the threshold at 0 K of dissociative attachment, with the electron on what remains, in eV", "methods_and_checks": ["A threshold is the least energy that an electron has to bring for the parts at rest, with no barrier or resonance calculated, and a negative one means that the step gives out energy. Single points in PySCF, in a triple-zeta basis with diffuse functions (quadruple zeta for CCSD(T)), on ωB97X-D3(BJ) structures, with a shared spin–orbit shift and, unless the value is vertical, zero-point energy. A member may never have been made. Each ion has the lowest form that any start reached. Other isomers weren't searched for, and may lie lower. Thresholds of attachment aren't checked against measurements."], "members": [{"member": "e⁻ + Si(NEt2) → Si⁻ + NEt2", "ωB97M-V": 2.6, "PBE0-D3(BJ)": 2.37, "r²SCAN-D4": 2.21, "B2GP-PLYP-D3(BJ)": 2.64, "CCSD(T)": 2.5}, {"member": "e⁻ + SiF2(NEt2) → SiF2⁻ + NEt2", "ωB97M-V": 1.61, "PBE0-D3(BJ)": 1.63, "r²SCAN-D4": 1.63, "B2GP-PLYP-D3(BJ)": 1.81, "CCSD(T)": 1.78}, {"member": "e⁻ + SiF3(NEt2) → SiF3⁻ + NEt2", "ωB97M-V": 2.02, "PBE0-D3(BJ)": 2.0, "r²SCAN-D4": 1.99, "B2GP-PLYP-D3(BJ)": 2.19, "CCSD(T)": 2.2}], "agreement": {"margin": 0.05, "all methods": {"on_each_member's_sign": {"agree": 3, "disagree": 0}, "on_each_pair's_order": {"agree": 3, "disagree": 0}}, "PBE0-D3(BJ) against ωB97M-V": {"on_each_member's_sign": {"agree": 3, "disagree": 0}, "on_each_pair's_order": {"agree": 3, "disagree": 0}, "mean_difference": -0.0767, "mean_absolute_difference_as_percent_of_the_mean_size": 4.3, "mean_absolute_difference_in_changes_between_members_as_percent_of_their_mean_size": 25.3}, "r²SCAN-D4 against ωB97M-V": {"on_each_member's_sign": {"agree": 3, "disagree": 0}, "on_each_pair's_order": {"agree": 3, "disagree": 0}, "mean_difference": -0.133, "mean_absolute_difference_as_percent_of_the_mean_size": 7.1, "mean_absolute_difference_in_changes_between_members_as_percent_of_their_mean_size": 41.4}, "B2GP-PLYP-D3(BJ) against ωB97M-V": {"on_each_member's_sign": {"agree": 3, "disagree": 0}, "on_each_pair's_order": {"agree": 3, "disagree": 0}, "mean_difference": 0.137, "mean_absolute_difference_as_percent_of_the_mean_size": 6.6, "mean_absolute_difference_in_changes_between_members_as_percent_of_their_mean_size": 16.2}, "CCSD(T) against ωB97M-V": {"on_each_member's_sign": {"agree": 3, "disagree": 0}, "on_each_pair's_order": {"agree": 3, "disagree": 0}, "mean_difference": 0.0833, "mean_absolute_difference_as_percent_of_the_mean_size": 7.2, "mean_absolute_difference_in_changes_between_members_as_percent_of_their_mean_size": 28.3}}}]}